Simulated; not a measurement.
{"defect": "Fe in place of Ga", "place": "0.4 Å into the amorphous InGa₃Zn₂O₈ from interface 1, amorphous InGa₃Zn₂O₈ under amorphous Al₂O₃", "stack": "amorphous Al₂O₃ on amorphous InGa₃Zn₂O₈", "series": ["an impurity on one Ga site of amorphous InGa₃Zn₂O₈ (at atom Ga14) in a stack of amorphous Al₂O₃ on amorphous InGa₃Zn₂O₈, by its element"], "model": "The clean cell has 270 atoms and is 11.0 × 11.0 Å in the plane. It repeats 14 Å of amorphous InGa₃Zn₂O₈ and 11 Å of amorphous Al₂O₃, with no vacuum. The periodic stack has 14 Å of amorphous InGa₃Zn₂O₈ and 11 Å of amorphous Al₂O₃, with two abrupt interfaces and no hydrogen. Both glasses were melted and quenched together, with walls to keep their cations from mixing, on the learned potential NEP89, and then annealed on the learned potential PET-MAD, while a restraint kept the layers from polarising along the normal. This one was chosen from 8 that r²SCAN relaxed, by their energies, gaps, built-in fields and odd coordinations. It was quenched as InGaZnO₄, and Ga then replaced half of the In, evenly in depth and on the sites with fewer neighbours. r²SCAN aged it by keeping whichever of 1022 local disturbances lowered it, and relaxed its atoms and its period at a fixed area. The glass rearranged on that replacement, with atoms moving by up to 2.2 Å, so a site may have other neighbours than in the InGaZnO₄ stack. It is one model of many possible local structures.", "method": "Plane-wave PAW DFT in our DFT code, with waves that fade out about a cutoff of 510 eV and end at 561, the one k-point (¼, ¼, ¼) and 0.01 eV of Gaussian smearing. The meta-GGA r²SCAN and the screened hybrid HSE06 each relaxed all the atoms, at a fixed lattice. The learned potential PET-MAD, which knows no charge, relaxed 50 starts near this site and proposed 18 forms. Rough neutral single points, and then the relaxed states' orbitals, suggested which charges could be stable with the Fermi level between about 0.0 and 4.5 eV on HSE06's scale below. No charge past ±4 was tried, nor past ±2 in a cell that differs from the clean one only by an O atom or an added H. r²SCAN relaxed the likeliest forms, and some that were built by rule, with the charge +4, +3, +2, +1, 0, −1, −2 or −3. In each charge that it held, it also relaxed any new form among the lowest two that another learned potential found from those forms and 32 or more distortions. That search had two rounds, whose starts and forms are counted together, repeats included. The second had more and other distortions, and handed up to twice as many forms to r²SCAN. In the end, in the model of the images, one Gaussian and its dipole were replaced, unless that gave a lower energy, by three Gaussian charges of either sign, at the defect's centre and 4 Å above and below it, which add up to its own and are fitted to the far atoms' potential. The forms were then ranked again. HSE06 relaxed the lowest of them and further starts, with the charge +4, +3, +2, +1, 0, −1 or −2. Each charge's lowest state was then solved again, in every functional, with a free spin and a search for lower electronic states. A charge counts only if it stays at the defect. Its periodic images are removed by this study's own solution of Komsa and Pasquarello's model, with a Gaussian charge and a fitted dipole between layers of calculated permittivity, lined up at the far atoms. As a check, HSE06 relaxed each state again in a cell of twice the area, without that search. A layer's band edges are calculated apart, in the same functional on a k-mesh, and lined up by the potential at its inner atoms. They are the bulk material's, and lack a thin layer's confinement, though a monolayer's are those of the lone sheet. A crystal's have r²SCAN's shift from spin–orbit coupling, which nothing else has, and a glass's lie in the tails of its bands. No energy has vibrations or temperature.", "known_errors": "Against 10 measured levels of dangling bonds at Si and SiC under SiO₂, HSE06 was 0.58 eV off on average (28% of the gap). That failed our check, as it did no better between like cases than predicting no change. On Si its +1/0 levels were on average 0.31 eV too low (28%), and its 0/−1 levels 0.13 eV too high (12%). On SiC those of a C adatom over a second-layer C, which may not be the measured centre, were 2.01 eV too high (62%). Against 46 measured levels of main-group defects in bulk crystals, placed in the middle of such stacks' channels, HSE06 gave a value for 43, and was 0.13 eV off on average (7% of the gap). That missed our marks, but beat predicting no change between like cases. Against 24 measured levels of transition metals placed likewise, HSE06 was 0.18 eV off on average (13% of the gap). That passed our check. Against 9 measured levels in insulators, which are less surely assigned, HSE06 gave a value for 7, and was 0.54 eV off on average (8% of the insulator's calculated gap), mostly too low. That missed our marks, but beat predicting no change between like cases. Against 36 measured valence offsets at insulators, HSE06 was 0.73 eV off on average (36% of their size), mostly too low. That missed our marks, but beat predicting no change between like cases. HSE06's isotropic hyperfine couplings were a median of 22% from 9 measured ones. That missed our marks, but beat predicting no change between like cases. A 4×4 k-mesh moved r²SCAN's formation energies of seven defects by up to 0.03 eV (about 1%) in a stack on Si that is 12 Å wide, and a Si vacancy's by 0.18 eV (about 5%) in one of 11 Å. The search for forms had one round unless the method says two, and it can miss a lower one, above all in a glass. After one round, a harder search put some charge over 0.1 eV lower in r²SCAN in 18 of 70 random defects, by 0.55 eV on average (19% of those formation energies) and up to 1.3. After two, a third round did so in 8 of 50 others, by 0.47 eV on average (23% of those formation energies) and up to 1.0. A state with fewer than two unpaired electrons had our DFT code's light search for lower electronic states, and its standard one lowered none of 180 such states. In 139 defects, VASP's r²SCAN levels on the same structures differed by 0.02 eV on average (0.8% of the first layer's HSE06 gap).", "notes": ["In HSE06 these atoms have left their sites in the clean stack, by up to 2.3 Å: in charge +3, +2 and +1, O117 and O138. The energies and levels of such a charge include that rearrangement.", "In HSE06's charge +3, +2 and +1 the stack has rebonded well beyond the defect, and an atom over 5 Å away has moved by over 1 Å. Its energy and levels include that rearrangement.", "In HSE06's charge +3, +2 and +1 the atoms that have moved or rebonded reach nearly or right across the cell, so that form may need its own periodic images. ", "A level within about 1 eV of an edge of amorphous InGa₃Zn₂O₈ may be that of a carrier which the glass traps by itself, beside the defect.", "In HSE06 the valence band of amorphous Al₂O₃ reaches into the gap of amorphous InGa₃Zn₂O₈, to 0.26 eV, so a level or a Fermi level under that lies in that band.", "At a level outside the gap of amorphous InGa₃Zn₂O₈, one of the two charges would in time give its carrier to those bands. It stays at the defect here, since this thin cell's gap is wider or its own atoms hold it."], "conventions": "Edges, levels and orbitals count from each functional's own valence edge of amorphous InGa₃Zn₂O₈, where that layer comes nearest to the defect. A formation energy has the Fermi level there, and exchanges atoms with bcc Fe and α-Ga. A solid element has its r²SCAN structure, a dense k-mesh, and no spin unless it's Cr, Mn, Fe, Co or Ni. A hybrid's energy for a metal is a doubtful zero, as the program often warned there of an unstable state, and its search lowered Co and Ni by 0.1 to 0.3 eV an atom. Atoms keep their numbers in the clean stack. The near atoms' places count from the defect's centre, with z across the layers. Each is at its periodic image nearest that, so a bond may cross the cell's edge. An IAO charge is an atom's charge in our DFT code's intrinsic atomic orbitals. A distortion includes any shift of whole layers against each other, which so small a cell can exaggerate.", "the_site_in_the_clean_stack_in_HSE06": {"atoms": [{"atom": "Ga14", "bonds_angstrom": ["O 1.817", "O 1.869", "O 1.892", "O 1.929"], "bond_angles_degrees": [89.9, 94.5, 99.4, 109.6, 129.8, 138.6], "iao_charge": 1.12}]}, "band_edges_eV": {"HSE06": {"amorphous InGa₃Zn₂O₈": {"valence": 0.0, "conduction": 2.86}, "amorphous Al₂O₃": {"valence": 0.26, "conduction": 5.7}}, "HISS": {"amorphous InGa₃Zn₂O₈": {"valence": 0.0, "conduction": 3.81}, "amorphous Al₂O₃": {"valence": 0.2, "conduction": 6.7}}, "TASK": {"amorphous InGa₃Zn₂O₈": {"valence": 0.0, "conduction": 2.71}, "amorphous Al₂O₃": {"valence": 0.15, "conduction": 6.27}}, "r²SCAN": {"amorphous InGa₃Zn₂O₈": {"valence": 0.0, "conduction": 1.71}, "amorphous Al₂O₃": {"valence": 0.19, "conduction": 4.57}}}, "lowest held charges as the Fermi level rises through the gap of amorphous InGa₃Zn₂O₈": {"HSE06": ["+3", "+2", "+1", "0"], "HISS": ["+3", "+2", "+1", "0", "−1"], "TASK": ["+3", "+2", "+1", "0"], "r²SCAN": ["+3", "+2", "+1", "0"]}, "charge_transition_levels": [{"charges": "+3/+2", "eV": {"HSE06": 0.67, "HISS": 0.9, "TASK": 0.06, "r²SCAN": 0.22}, "against amorphous InGa₃Zn₂O₈": {"in the gap": ["HSE06", "HISS", "TASK", "r²SCAN"]}, "in_HSE06": {"both_charges_can_be_the_lowest": true, "mass_weighted_distortion_angstrom_root_u": 5.0, "note": "The two charges differ in their bonds, so the distortion and any relaxation energy include that rebonding, which may have a barrier.", "from the edges of amorphous InGa₃Zn₂O₈, eV": {"over_valence": 0.67, "under_conduction": 2.19}, "from the edges of amorphous Al₂O₃, eV": {"over_valence": 0.42, "under_conduction": 5.02}, "at the fixed atoms of charge +3": {"vertical_level_eV": 2.28, "relaxation_energy_eV": 1.6}}}, {"charges": "+2/+1", "eV": {"HSE06": 0.92, "HISS": 1.11, "TASK": 0.2, "r²SCAN": 0.67}, "against amorphous InGa₃Zn₂O₈": {"in the gap": ["HSE06", "HISS", "TASK", "r²SCAN"]}, "in_HSE06": {"both_charges_can_be_the_lowest": true, "mass_weighted_distortion_angstrom_root_u": 2.6, "from the edges of amorphous InGa₃Zn₂O₈, eV": {"over_valence": 0.92, "under_conduction": 1.94}, "from the edges of amorphous Al₂O₃, eV": {"over_valence": 0.66, "under_conduction": 4.78}, "at the fixed atoms of charge +2": {"vertical_level_eV": 2.3, "relaxation_energy_eV": 1.38}, "at the fixed atoms of charge +1": {"vertical_level_eV": -0.18, "relaxation_energy_eV": 1.1}}}, {"charges": "+1/0", "eV": {"HSE06": 1.8, "HISS": 2.21, "TASK": 0.31, "r²SCAN": 1.2}, "against amorphous InGa₃Zn₂O₈": {"in the gap": ["HSE06", "HISS", "TASK", "r²SCAN"]}, "in_HSE06": {"both_charges_can_be_the_lowest": true, "mass_weighted_distortion_angstrom_root_u": 34.3, "note": "The two charges differ in their bonds, so the distortion and any relaxation energy include that rebonding, which may have a barrier.", "from the edges of amorphous InGa₃Zn₂O₈, eV": {"over_valence": 1.8, "under_conduction": 1.06}, "from the edges of amorphous Al₂O₃, eV": {"over_valence": 1.54, "under_conduction": 3.9}, "at the fixed atoms of charge +1": {"vertical_level_eV": 3.4, "relaxation_energy_eV": 1.6}}}, {"charges": "0/−1", "eV": {"HSE06": 3.28, "HISS": 3.51, "TASK": 3.18, "r²SCAN": 2.58}, "against amorphous InGa₃Zn₂O₈": {"over the conduction edge": ["HSE06", "TASK", "r²SCAN"], "in the gap": ["HISS"]}, "in_HSE06": {"both_charges_can_be_the_lowest": true, "mass_weighted_distortion_angstrom_root_u": 4.8, "note": "The two charges differ in their bonds, so the distortion and any relaxation energy include that rebonding, which may have a barrier.", "from the edges of amorphous InGa₃Zn₂O₈, eV": {"over_valence": 3.28, "under_conduction": -0.42}, "from the edges of amorphous Al₂O₃, eV": {"over_valence": 3.02, "under_conduction": 2.42}, "at the fixed atoms of charge −1": {"vertical_level_eV": 1.83, "relaxation_energy_eV": 1.45}, "eV in a cell of twice the area": 3.3}}], "U = E(q+1) + E(q−1) − 2E(q), in eV, by q": {"+2": {"HSE06": 0.25, "HISS": 0.22, "TASK": 0.14, "r²SCAN": 0.44}, "+1": {"HSE06": 0.88, "HISS": 1.1, "TASK": 0.11, "r²SCAN": 0.54}, "0": {"HSE06": 1.48, "HISS": 1.3, "TASK": 2.87, "r²SCAN": 1.38}}, "charge_states": [{"charge": "+3", "formation_energy_eV": {"HSE06": -2.76, "HISS": -3.75, "r²SCAN": -0.9}, "in_HSE06": {"net_spin_moment_mu_B": 2, "atoms": [{"atom": "Fe271", "bonds_angstrom": {"O264": 1.576, "O138": 1.6, "O84": 1.618, "O260": 1.712}, "bond_angles_degrees": [105.4, 106.7, 109.0, 109.7, 111.5, 114.1], "iao_charge": 1.64}, {"atom": "Ga3", "bonds_angstrom": {"O266": 1.816, "O268": 1.83, "O246": 1.839, "O103": 1.879}, "bond_angles_degrees": [86.0, 102.4, 105.4, 113.2, 124.1, 124.5], "iao_charge": 1.1, "iao_charge_in_the_clean_stack": 1.11}, {"atom": "O138", "bonds_angstrom": {"Fe271": 1.6, "Zn44": 2.185}, "bond_angles_degrees": [126.6], "iao_charge": -0.66, "iao_charge_in_the_clean_stack": -0.92}, {"atom": "Ga6", "bonds_angstrom": {"O224": 1.825, "O75": 1.842, "O85": 1.872, "O266": 1.886}, "bond_angles_degrees": [96.8, 99.7, 107.4, 108.9, 112.1, 131.2], "iao_charge": 1.08, "iao_charge_in_the_clean_stack": 1.05}, {"atom": "O258", "bonds_angstrom": {"Zn41": 1.886, "Zn50": 1.91, "In23": 2.009}, "bond_angles_degrees": [106.1, 109.3, 127.1], "iao_charge": -1.14, "iao_charge_in_the_clean_stack": -1.04}, {"atom": "Ga7", "bonds_angstrom": {"O117": 1.793, "O102": 1.869, "O225": 1.877, "O119": 1.886}, "bond_angles_degrees": [98.5, 102.9, 107.0, 108.3, 112.3, 127.2], "iao_charge": 1.17, "iao_charge_in_the_clean_stack": 1.17}, {"atom": "O84", "bonds_angstrom": {"Fe271": 1.618, "Zn59": 2.033}, "bond_angles_degrees": [125.5], "iao_charge": -0.75, "iao_charge_in_the_clean_stack": -0.92}, {"atom": "Ga10", "bonds_angstrom": {"O132": 1.858, "O104": 1.936, "O74": 1.969, "O129": 1.996, "O263": 2.013}, "iao_charge": 1.04, "iao_charge_in_the_clean_stack": 1.02}], "new_bonds_angstrom": {"Ga3–O103": 1.88, "Ga7–O117": 1.79, "Ga10–O74": 1.97, "Ga12–O81": 1.88, "Ga24–O110": 2.13, "Ga29–O104": 2.1, "Ga29–O261": 2.04, "In31–O75": 2.33, "Ga39–O72": 2.23, "Zn44–O138": 2.18, "Zn53–O117": 2.03, "Zn59–O266": 2.01, "O84–Fe271": 1.62, "O97–Al187": 1.96, "O138–Fe271": 1.6, "Al150–O236": 1.86, "Al168–O250": 2.03, "Al178–O199": 1.78, "Al192–O230": 2.19, "O260–Fe271": 1.71, "O264–Fe271": 1.58}, "broken_bonds_angstrom": {"Ga3–O138": 3.46, "Ga6–O258": 3.04, "Ga7–O84": 3.45, "Ga10–O81": 3.09, "Ga24–O132": 3.1, "Ga25–O117": 3.59, "In31–O117": 3.84, "In33–O224": 3.2, "In38–O266": 2.91, "Zn59–O138": 3.47, "O106–Al179": 2.68, "Al146–O213": 2.98, "Al150–O199": 2.93, "Al153–O226": 2.95, "Al172–O240": 2.62, "Al178–O264": 2.79, "Al180–O230": 2.9, "Al180–O260": 2.96, "Al187–O249": 2.44}, "largest_move_of_a_host_atom_angstrom": {"within 5 Å": 2.27, "beyond": 1.48}, "hirshfeld_spins": {"Fe271": 1.38, "O264": 0.25}, "hyperfine_couplings_MHz": [{"atom": "O264", "isotope": "O-17", "isotropic": -14.1, "principal_values": [-50.6, -15.0, 23.3]}, {"atom": "O138", "isotope": "O-17", "isotropic": -11.4, "principal_values": [-43.8, -9.7, 19.3]}, {"atom": "O84", "isotope": "O-17", "isotropic": -11.3, "principal_values": [-41.1, -9.1, 16.5]}, {"atom": "Fe271", "isotope": "Fe-57", "isotropic": -18.1, "principal_values": [-22.0, -18.7, -13.7]}], "localised_orbitals": [{"eV": 2.1, "spin": "up", "filling": 0.0, "share_on_the_near_atoms": 0.95, "largest_shares": {"Fe271": 0.48, "O260": 0.17, "O84": 0.11, "O138": 0.09}}, {"eV": 2.28, "spin": "down", "filling": 0.0, "share_on_the_near_atoms": 0.97, "largest_shares": {"Fe271": 0.57, "O138": 0.16, "O264": 0.11}}, {"eV": 2.33, "spin": "up", "filling": 0.0, "share_on_the_near_atoms": 0.94, "largest_shares": {"Fe271": 0.45, "O84": 0.17, "O264": 0.15, "O138": 0.08}}], "included_correction_for_periodic_images_eV": 0.74, "near_atoms_angstrom": {"Fe271": [-0.27, 0.52, 0.2], "O84": [0.79, -0.37, -0.64], "O260": [-0.56, -0.22, 1.72], "O138": [-1.69, 0.6, -0.55], "O264": [0.22, 1.98, 0.52], "Zn59": [0.32, -1.89, -1.9], "O62": [0.68, -2.44, 1.4], "Al192": [-1.01, -2.0, 2.3], "O115": [1.88, 0.2, 2.69], "Al157": [0.24, 0.32, 3.35], "Al182": [2.04, -1.57, 2.21], "Al180": [-3.3, -0.77, 0.76], "O225": [3.04, 2.02, 0.66], "O262": [-1.04, 1.64, 3.23], "O266": [-1.5, -2.3, -2.66], "Zn44": [-2.79, 2.42, -1.06], "O102": [2.54, 1.32, -2.58], "O268": [-3.77, -0.79, -0.93], "Ga7": [3.61, 1.57, -1.07], "Ga3": [-3.2, -2.13, -2.04], "Al178": [-0.5, 3.24, 2.9], "O104": [-0.94, 1.66, -4.01], "O74": [-3.57, 1.51, -2.62], "O119": [4.75, 0.08, -0.96], "O246": [-3.54, -3.82, -1.38], "Ga10": [-2.82, 1.6, -4.44], "Ga6": [-1.21, -3.55, -4.03], "O132": [-2.82, -0.22, -4.83], "O117": [4.47, 3.05, -1.6], "O75": [0.45, -4.35, -3.91], "O103": [-4.68, -1.71, -3.11], "O224": [-0.8, -2.42, -5.4], "O85": [-2.49, -4.91, -3.9], "Zn41": [-4.21, -1.59, -5.12], "O129": [-3.77, 3.34, -4.65], "O263": [-2.24, 2.01, -6.32], "O258": [-3.48, -3.08, -6.0], "Zn50": [-1.92, -2.55, -6.97], "In23": [-4.45, -4.39, -7.18]}}, "higher_forms_without_the_electronic_search": {"HSE06": [{"eV_higher": 0.11, "net_spin_moment_mu_B": 2, "new_bonds_angstrom": {"Ga3–O103": 1.88, "Ga7–O117": 1.8, "Ga10–O74": 1.97, "Ga12–O81": 1.89, "Ga24–O110": 2.11, "Ga29–O104": 2.1, "Ga29–O261": 2.02, "Ga39–O72": 2.18, "Zn44–O138": 2.19, "Zn53–O117": 2.08, "Zn59–O75": 2.25, "Zn59–O266": 1.97, "O84–Fe271": 1.56, "O97–Al187": 1.96, "O138–Fe271": 1.6, "Al150–O236": 1.87, "Al168–O250": 2.03, "Al178–O199": 1.85, "O260–Fe271": 1.71, "O264–Fe271": 1.64}, "broken_bonds_angstrom": {"Ga3–O138": 3.58, "Ga7–O84": 2.94, "Ga10–O81": 3.07, "Ga24–O132": 3.12, "Ga25–O117": 3.52, "In31–O117": 3.29, "In33–O224": 2.87, "In38–O266": 2.72, "Zn44–O253": 2.59, "Zn59–O84": 3.75, "Zn59–O138": 4.22, "O106–Al179": 2.81, "Al146–O213": 2.94, "Al150–O199": 2.94, "Al153–O226": 2.95, "Al172–O240": 2.59, "Al180–O230": 2.91, "Al180–O260": 2.92, "Al187–O249": 2.45}}], "r²SCAN": [{"eV_higher": 0.03, "net_spin_moment_mu_B": 2, "new_bonds_angstrom": {"Ga3–O103": 1.88, "Ga7–O117": 1.81, "Ga10–O74": 1.97, "Ga11–O264": 2.3, "Ga12–O81": 1.89, "Ga24–O110": 2.1, "Ga29–O104": 2.11, "Ga29–O261": 2.02, "Ga39–O72": 2.17, "Zn44–O138": 2.13, "Zn53–O117": 2.09, "Zn59–O75": 2.2, "Zn59–O266": 1.97, "O84–Fe271": 1.58, "O97–Al187": 1.96, "O138–Fe271": 1.63, "Al150–O236": 1.88, "Al168–O250": 2.06, "Al178–O199": 1.86, "Al192–O230": 2.28, "O260–Fe271": 1.72, "O264–Fe271": 1.66}, "broken_bonds_angstrom": {"Ga3–O138": 3.59, "Ga7–O84": 2.89, "Ga10–O81": 3.08, "Ga24–O132": 3.07, "Ga25–O117": 3.52, "In31–O117": 3.24, "In33–O224": 2.69, "In38–O266": 2.68, "Zn44–O253": 2.59, "Zn59–O84": 3.82, "Zn59–O138": 4.29, "O106–Al179": 2.83, "Al146–O213": 2.94, "Al150–O199": 2.92, "Al153–O226": 2.96, "Al172–O240": 2.59, "Al180–O230": 2.92, "Al180–O260": 2.92, "Al187–O249": 2.45}}, {"eV_higher": 0.22, "net_spin_moment_mu_B": 2, "new_bonds_angstrom": {"Ga3–O103": 1.87, "Ga7–O117": 1.82, "Ga10–O74": 1.97, "Ga12–O81": 1.89, "Ga24–O110": 2.11, "Ga29–O104": 2.1, "Ga29–O261": 2.03, "In31–O75": 2.33, "Ga39–O72": 2.25, "Zn53–O117": 2.05, "Zn59–O266": 2.0, "O84–Fe271": 1.62, "O97–Al187": 1.97, "O138–Fe271": 1.64, "Al150–O236": 1.87, "Al168–O250": 2.05, "Al178–O199": 1.78, "Al192–O230": 2.18, "O260–Fe271": 1.74, "O264–Fe271": 1.6}, "broken_bonds_angstrom": {"Ga3–O138": 3.16, "Ga6–O258": 2.82, "Ga7–O84": 2.55, "Ga10–O81": 3.07, "Ga24–O132": 3.1, "Ga25–O117": 3.56, "In31–O117": 3.84, "In33–O224": 3.06, "In38–O266": 2.8, "Zn59–O84": 2.98, "O106–Al179": 2.77, "Al146–O213": 2.94, "Al150–O199": 2.9, "Al153–O226": 2.93, "Al172–O240": 2.6, "Al178–O264": 2.98, "Al180–O230": 2.87, "Al180–O260": 3.01, "Al187–O249": 2.41}}, {"eV_higher": 0.72, "net_spin_moment_mu_B": 0, "new_bonds_angstrom": {"Ga3–O103": 1.89, "Ga7–O117": 1.81, "Ga10–O74": 1.97, "Ga11–O264": 2.23, "Ga12–O81": 1.89, "Ga24–O110": 2.1, "Ga29–O104": 2.11, "Ga29–O261": 2.02, "Ga39–O72": 2.16, "Zn44–O138": 2.13, "Zn53–O117": 2.08, "Zn59–O75": 2.19, "Zn59–O266": 1.97, "O84–Fe271": 1.57, "O97–Al187": 1.96, "O138–Fe271": 1.6, "Al150–O236": 1.88, "Al168–O250": 2.05, "Al178–O199": 1.89, "O260–Fe271": 1.75, "O264–Fe271": 1.71}, "broken_bonds_angstrom": {"Ga3–O138": 3.68, "Ga7–O84": 2.9, "Ga10–O81": 3.1, "Ga24–O132": 3.08, "Ga25–O117": 3.53, "In31–O117": 3.22, "In33–O224": 2.68, "In38–O266": 2.68, "Zn59–O84": 3.88, "Zn59–O138": 4.38, "O106–Al179": 2.84, "Al146–O213": 2.94, "Al150–O199": 2.93, "Al153–O226": 2.98, "Al172–O240": 2.6, "Al180–O230": 2.9, "Al180–O260": 2.95, "Al187–O249": 2.44}}, {"eV_higher": 0.75, "net_spin_moment_mu_B": 0, "new_bonds_angstrom": {"Ga3–O103": 1.88, "Ga7–O117": 1.79, "Ga10–O74": 1.96, "Ga12–O81": 1.88, "Ga24–O110": 2.11, "Ga29–O104": 2.11, "Ga29–O261": 2.03, "In31–O75": 2.36, "Ga39–O72": 2.22, "Zn44–O138": 2.12, "Zn53–O117": 2.04, "Zn59–O266": 2.01, "O84–Fe271": 1.61, "O97–Al187": 1.96, "O138–Al180": 2.03, "O138–Fe271": 1.68, "Al150–O236": 1.87, "Al168–O250": 2.08, "Al178–O199": 1.79, "Al192–O230": 2.11, "O260–Fe271": 1.72, "O264–Fe271": 1.59}, "broken_bonds_angstrom": {"Ga3–O138": 3.42, "Ga6–O258": 2.96, "Ga7–O84": 3.51, "Ga10–O81": 3.07, "Ga24–O132": 3.04, "Ga25–O117": 3.56, "In31–O117": 3.8, "In33–O224": 3.13, "In38–O266": 2.86, "Zn44–O253": 2.63, "Zn59–O138": 3.55, "O106–Al179": 2.74, "Al146–O213": 3.0, "Al150–O199": 2.91, "Al153–O226": 2.93, "Al172–O240": 2.58, "Al178–O264": 2.59, "Al180–O230": 2.99, "Al180–O260": 2.87, "Al187–O249": 2.43}}, {"eV_higher": 1.16, "net_spin_moment_mu_B": 2, "new_bonds_angstrom": {"Ga3–O103": 1.88, "Ga7–O117": 1.8, "Ga10–O74": 1.98, "Ga11–O264": 2.08, "Ga12–O81": 1.91, "Ga24–O110": 2.11, "Ga29–O104": 2.09, "Ga29–O261": 2.03, "Ga39–O72": 2.13, "Zn53–O117": 2.1, "Zn59–O75": 2.21, "Zn59–O266": 1.95, "O84–O138": 1.31, "O84–Fe271": 1.87, "O97–Al187": 1.97, "O98–Al182": 2.23, "O138–Fe271": 1.88, "Al150–O236": 1.88, "Al168–O250": 2.04, "Al178–O199": 1.91, "Al192–O230": 2.25, "O260–Fe271": 1.77, "O264–Fe271": 1.73}, "broken_bonds_angstrom": {"Ga3–O138": 4.22, "Ga7–O84": 4.34, "Ga10–O81": 3.07, "Ga24–O132": 3.12, "Ga25–O117": 3.53, "In31–O117": 3.2, "In33–O224": 2.62, "In38–O266": 2.7, "Zn59–O84": 2.79, "Zn59–O138": 3.62, "O106–Al179": 2.87, "Al146–O213": 2.93, "Al150–O199": 2.95, "Al153–O226": 2.93, "Al172–O240": 2.57, "Al180–O230": 2.87, "Al180–O260": 2.91, "Al187–O249": 2.44}}, {"eV_higher": 1.7, "net_spin_moment_mu_B": 2, "new_bonds_angstrom": {"Ga3–O103": 1.88, "Ga7–O117": 1.79, "Ga10–O74": 1.97, "Ga12–O81": 1.88, "Ga24–O110": 2.11, "Ga29–O104": 2.1, "Ga29–O261": 2.05, "Ga39–O72": 2.15, "Zn44–O138": 2.12, "Zn53–O117": 2.04, "Zn59–O266": 2.0, "O62–O84": 1.51, "O84–Fe271": 1.95, "O97–Al187": 1.96, "O138–Al180": 2.0, "O138–Fe271": 1.69, "Al150–O236": 1.88, "Al168–O250": 2.06, "Al178–O199": 1.92, "Al192–O230": 1.85, "O260–Fe271": 1.77, "O264–Fe271": 1.68}, "broken_bonds_angstrom": {"Ga3–O138": 3.37, "Ga6–O258": 2.8, "Ga7–O84": 4.07, "Ga10–O81": 2.97, "Ga24–O132": 3.07, "Ga25–O117": 3.53, "In31–O117": 3.45, "In33–O224": 3.07, "In38–O266": 2.83, "Zn44–O253": 2.74, "Zn59–O138": 3.58, "O62–Al192": 3.04, "O106–Al179": 2.63, "Al146–O213": 2.99, "Al150–O199": 2.94, "Al153–O226": 2.8, "Al156–O210": 2.52, "Al172–O240": 2.52, "Al180–O230": 3.07, "Al180–O260": 2.87, "Al187–O249": 2.45}}]}}, {"charge": "+2", "formation_energy_eV": {"HSE06": -2.09, "HISS": -2.85, "r²SCAN": -0.67}, "in_HSE06": {"net_spin_moment_mu_B": 3, "atoms": [{"atom": "Fe271", "bonds_angstrom": {"O138": 1.669, "O84": 1.67, "O260": 1.719, "O264": 1.731}, "bond_angles_degrees": [101.2, 101.7, 102.8, 105.8, 106.7, 134.4], "iao_charge": 1.71}, {"atom": "Ga3", "bonds_angstrom": {"O266": 1.82, "O268": 1.828, "O246": 1.835, "O103": 1.887}, "bond_angles_degrees": [85.1, 102.8, 106.2, 113.3, 123.0, 125.3], "iao_charge": 1.1, "iao_charge_in_the_clean_stack": 1.11}, {"atom": "O138", "bonds_angstrom": {"Fe271": 1.669, "Zn44": 2.108, "Al180": 2.143}, "bond_angles_degrees": [109.8, 113.5, 115.8], "iao_charge": -0.75, "iao_charge_in_the_clean_stack": -0.92}, {"atom": "Ga6", "bonds_angstrom": {"O224": 1.831, "O75": 1.834, "O85": 1.877, "O266": 1.88}, "bond_angles_degrees": [97.0, 99.4, 107.3, 110.2, 114.0, 128.5], "iao_charge": 1.08, "iao_charge_in_the_clean_stack": 1.05}, {"atom": "O258", "bonds_angstrom": {"Zn41": 1.886, "Zn50": 1.904, "In23": 2.003}, "bond_angles_degrees": [107.2, 109.6, 128.0], "iao_charge": -1.14, "iao_charge_in_the_clean_stack": -1.04}, {"atom": "Ga7", "bonds_angstrom": {"O117": 1.793, "O225": 1.871, "O102": 1.874, "O119": 1.878}, "bond_angles_degrees": [98.5, 103.8, 106.2, 109.6, 111.6, 126.3], "iao_charge": 1.16, "iao_charge_in_the_clean_stack": 1.17}, {"atom": "O84", "bonds_angstrom": {"Fe271": 1.67, "Zn59": 1.96}, "bond_angles_degrees": [131.9], "iao_charge": -0.88, "iao_charge_in_the_clean_stack": -0.92}, {"atom": "Ga10", "bonds_angstrom": {"O132": 1.861, "O104": 1.938, "O74": 1.963, "O129": 1.997, "O263": 2.023}, "iao_charge": 1.04, "iao_charge_in_the_clean_stack": 1.02}], "new_bonds_angstrom": {"Ga3–O103": 1.89, "Ga7–O117": 1.79, "Ga10–O74": 1.96, "Ga11–O264": 2.24, "Ga12–O81": 1.88, "Ga24–O110": 2.12, "Ga29–O104": 2.08, "Ga29–O261": 2.04, "In31–O75": 2.35, "Zn44–O138": 2.11, "Zn53–O117": 2.04, "Zn59–O266": 2.05, "O84–Fe271": 1.67, "O97–Al187": 1.97, "O138–Al180": 2.14, "O138–Fe271": 1.67, "Al150–O236": 1.87, "Al168–O250": 2.04, "Al178–O199": 1.91, "Al192–O230": 2.23, "O260–Fe271": 1.72, "O264–Fe271": 1.73}, "broken_bonds_angstrom": {"Ga3–O138": 3.4, "Ga6–O258": 3.11, "Ga7–O84": 3.47, "Ga10–O81": 3.06, "Ga24–O132": 3.07, "Ga25–O117": 3.57, "In31–O117": 3.84, "In33–O224": 3.2, "In38–O266": 2.86, "Zn44–O253": 2.67, "Zn46–O77": 2.48, "Zn59–O138": 3.43, "O106–Al179": 2.7, "Al146–O213": 2.99, "Al150–O199": 2.94, "Al153–O226": 2.93, "Al172–O240": 2.58, "Al180–O230": 2.96, "Al180–O260": 2.87, "Al187–O249": 2.43}, "largest_move_of_a_host_atom_angstrom": {"within 5 Å": 2.3, "beyond": 1.47}, "hirshfeld_spins": {"Fe271": 2.52}, "hyperfine_couplings_MHz": [{"atom": "O84", "isotope": "O-17", "isotropic": -16.5, "principal_values": [-31.4, -21.4, 3.1]}, {"atom": "O264", "isotope": "O-17", "isotropic": -19.2, "principal_values": [-29.3, -22.8, -5.6]}, {"atom": "O138", "isotope": "O-17", "isotropic": -9.9, "principal_values": [-24.8, -22.4, 17.4]}, {"atom": "Fe271", "isotope": "Fe-57", "isotropic": -19.7, "principal_values": [-23.3, -21.1, -14.7]}], "localised_orbitals": [{"eV": 1.95, "spin": "up", "filling": 0.0, "share_on_the_near_atoms": 0.93, "largest_shares": {"Fe271": 0.42, "O260": 0.18, "O138": 0.14, "O84": 0.12}}, {"eV": 2.79, "spin": "up", "filling": 0.0, "share_on_the_near_atoms": 0.93, "largest_shares": {"Fe271": 0.41, "O138": 0.18, "O84": 0.17, "O264": 0.11}}, {"eV": 3.02, "spin": "down", "filling": 0.0, "share_on_the_near_atoms": 0.97, "largest_shares": {"Fe271": 0.71}}], "included_correction_for_periodic_images_eV": 0.32, "near_atoms_angstrom": {"Fe271": [-0.31, 0.68, 0.32], "O84": [0.68, -0.24, -0.65], "O260": [-0.55, -0.21, 1.77], "O138": [-1.8, 0.52, -0.42], "O264": [-0.25, 2.31, 0.91], "Zn59": [0.32, -1.79, -1.81], "O62": [0.69, -2.44, 1.39], "Al192": [-1.0, -2.0, 2.29], "O115": [1.88, 0.18, 2.69], "Al180": [-3.18, -0.68, 0.71], "Al182": [2.07, -1.57, 2.17], "Al157": [0.25, 0.29, 3.4], "O225": [2.99, 2.0, 0.64], "Zn44": [-2.73, 2.31, -1.01], "O266": [-1.49, -2.26, -2.65], "O102": [2.54, 1.33, -2.6], "O262": [-1.02, 1.6, 3.37], "O268": [-3.83, -0.8, -0.94], "Ga7": [3.6, 1.57, -1.07], "Al178": [-0.44, 3.1, 2.67], "Ga3": [-3.2, -2.13, -2.03], "O104": [-0.93, 1.66, -4.02], "O74": [-3.56, 1.5, -2.62], "O119": [4.75, 0.09, -0.98], "O246": [-3.51, -3.81, -1.37], "Ga6": [-1.19, -3.54, -3.99], "Ga10": [-2.82, 1.59, -4.44], "O132": [-2.81, -0.22, -4.86], "O117": [4.48, 3.05, -1.59], "O75": [0.45, -4.36, -3.88], "O103": [-4.67, -1.71, -3.13], "O224": [-0.8, -2.43, -5.39], "O85": [-2.49, -4.89, -3.9], "Zn41": [-4.21, -1.59, -5.12], "O129": [-3.77, 3.34, -4.66], "O263": [-2.24, 2.01, -6.33], "O258": [-3.49, -3.08, -6.02], "Zn50": [-1.92, -2.56, -6.96], "In23": [-4.46, -4.4, -7.18]}}, "higher_forms_without_the_electronic_search": {"r²SCAN": [{"eV_higher": 0.27, "net_spin_moment_mu_B": 1, "new_bonds_angstrom": {"Ga3–O103": 1.89, "Ga7–O117": 1.8, "Ga10–O74": 1.96, "Ga12–O81": 1.88, "Ga24–O110": 2.1, "Ga29–O104": 2.09, "Ga29–O261": 2.03, "In31–O75": 2.33, "Ga39–O72": 2.25, "Zn44–O138": 2.07, "Zn53–O117": 2.04, "Zn59–O266": 2.06, "O84–Fe271": 1.64, "O97–Al187": 1.99, "O138–Al180": 2.0, "O138–Fe271": 1.69, "Al150–O236": 1.88, "Al168–O250": 2.08, "Al178–O199": 1.91, "Al192–O230": 2.2, "O260–Fe271": 1.74, "O264–Fe271": 1.69}, "broken_bonds_angstrom": {"Ga3–O138": 3.4, "Ga6–O258": 3.07, "Ga7–O84": 3.36, "Ga10–O81": 3.07, "Ga24–O132": 2.99, "Ga25–O117": 3.55, "In31–O117": 3.82, "In33–O224": 3.18, "In38–O266": 2.85, "Zn44–O253": 2.67, "Zn59–O138": 3.46, "O106–Al179": 2.75, "Al146–O213": 3.0, "Al150–O199": 2.94, "Al153–O226": 2.93, "Al172–O240": 2.56, "Al180–O230": 2.99, "Al180–O260": 2.83, "Al187–O249": 2.38}}, {"eV_higher": 0.37, "net_spin_moment_mu_B": 3, "new_bonds_angstrom": {"Ga3–O103": 1.89, "Ga7–O117": 1.82, "Ga10–O74": 1.96, "Ga11–O264": 2.05, "Ga12–O81": 1.89, "Ga24–O110": 2.09, "Ga29–O104": 2.1, "Ga29–O261": 2.02, "Ga39–O72": 2.19, "Zn44–O138": 2.06, "Zn53–O117": 2.1, "Zn59–O75": 2.22, "Zn59–O266": 1.97, "O84–Fe271": 1.6, "O97–Al187": 1.97, "O138–Al180": 2.19, "O138–Fe271": 1.67, "Al150–O236": 1.89, "Al168–O250": 2.08, "Al178–O199": 1.92, "O260–Fe271": 1.83, "O264–Fe271": 1.75}, "broken_bonds_angstrom": {"Ga3–O138": 3.55, "Ga7–O84": 2.91, "Ga10–O81": 3.07, "Ga24–O132": 3.03, "Ga25–O117": 3.5, "In31–O117": 3.19, "In33–O224": 2.65, "In38–O266": 2.67, "Zn44–O253": 2.69, "Zn59–O84": 3.8, "Zn59–O138": 4.36, "O106–Al179": 2.76, "Al146–O213": 2.95, "Al150–O199": 2.93, "Al153–O226": 2.95, "Al172–O240": 2.54, "Al180–O230": 3.03, "Al180–O260": 2.81, "Al187–O249": 2.42}}, {"eV_higher": 0.43, "net_spin_moment_mu_B": 1, "new_bonds_angstrom": {"Ga3–O103": 1.89, "Ga7–O117": 1.81, "Ga10–O74": 1.96, "Ga11–O264": 2.15, "Ga12–O81": 1.89, "Ga24–O110": 2.09, "Ga29–O104": 2.1, "Ga29–O261": 2.02, "Ga39–O72": 2.19, "Zn44–O138": 2.05, "Zn53–O117": 2.09, "Zn59–O75": 2.22, "Zn59–O266": 1.97, "O84–Fe271": 1.58, "O97–Al187": 1.97, "O138–Al180": 1.97, "O138–Fe271": 1.71, "Al150–O236": 1.89, "Al168–O250": 2.1, "Al178–O199": 1.91, "O260–Fe271": 1.78, "O264–Fe271": 1.71}, "broken_bonds_angstrom": {"Ga3–O138": 3.5, "Ga7–O84": 2.97, "Ga10–O81": 3.06, "Ga24–O132": 3.01, "Ga25–O117": 3.51, "In31–O117": 3.21, "In33–O224": 2.63, "In38–O266": 2.67, "Zn44–O253": 2.79, "Zn59–O84": 3.73, "Zn59–O138": 4.35, "O106–Al179": 2.81, "Al146–O213": 2.96, "Al150–O199": 2.92, "Al153–O226": 2.94, "Al172–O240": 2.53, "Al180–O230": 3.06, "Al180–O260": 2.78, "Al187–O249": 2.43}}, {"eV_higher": 0.83, "net_spin_moment_mu_B": 5, "new_bonds_angstrom": {"Ga3–O103": 1.88, "Ga7–O117": 1.8, "Ga10–O74": 1.95, "Ga11–O264": 2.12, "Ga12–O81": 1.88, "Ga24–O110": 2.1, "Ga29–O104": 2.09, "Ga29–O261": 2.03, "In31–O75": 2.39, "Ga39–O72": 2.22, "Zn44–O138": 2.07, "Zn53–O117": 2.05, "Zn59–O266": 2.04, "O84–Fe271": 1.7, "O97–Al187": 1.99, "O138–Al180": 2.0, "O138–Fe271": 1.86, "Al150–O236": 1.88, "Al168–O250": 2.05, "Al178–O199": 1.91, "Al192–O230": 2.28, "O260–Fe271": 1.8, "O264–Fe271": 1.75}, "broken_bonds_angstrom": {"Ga3–O138": 3.63, "Ga6–O258": 3.0, "Ga7–O84": 3.73, "Ga10–O81": 3.1, "Ga24–O132": 3.01, "Ga25–O117": 3.56, "In31–O117": 3.72, "In33–O224": 3.08, "In38–O266": 2.8, "Zn59–O138": 3.82, "O106–Al179": 2.73, "Al146–O213": 3.0, "Al150–O199": 2.95, "Al153–O226": 2.97, "Al172–O240": 2.57, "Al180–O230": 3.02, "Al180–O260": 2.96, "Al187–O249": 2.37}}]}}, {"charge": "+1", "formation_energy_eV": {"HSE06": -1.17, "HISS": -1.74, "r²SCAN": -0.01}, "in_HSE06": {"net_spin_moment_mu_B": 4, "atoms": [{"atom": "Fe271", "bonds_angstrom": {"O84": 1.701, "O138": 1.738, "O264": 1.798, "O260": 1.882}, "bond_angles_degrees": [99.7, 100.8, 101.8, 104.8, 107.9, 136.5], "iao_charge": 1.74}, {"atom": "Ga3", "bonds_angstrom": {"O266": 1.825, "O268": 1.831, "O246": 1.833, "O103": 1.894}, "bond_angles_degrees": [84.3, 102.7, 107.2, 112.7, 120.9, 127.8], "iao_charge": 1.1, "iao_charge_in_the_clean_stack": 1.11}, {"atom": "O138", "bonds_angstrom": {"Fe271": 1.738, "Al180": 1.995, "Zn44": 2.02}, "bond_angles_degrees": [111.3, 111.4, 111.9], "iao_charge": -0.91, "iao_charge_in_the_clean_stack": -0.92}, {"atom": "Ga6", "bonds_angstrom": {"O75": 1.83, "O224": 1.835, "O85": 1.878, "O266": 1.879}, "bond_angles_degrees": [97.1, 98.9, 107.5, 111.0, 114.8, 127.2], "iao_charge": 1.08, "iao_charge_in_the_clean_stack": 1.05}, {"atom": "O258", "bonds_angstrom": {"Zn41": 1.887, "Zn50": 1.9, "In23": 1.999}, "bond_angles_degrees": [107.9, 109.8, 128.5], "iao_charge": -1.15, "iao_charge_in_the_clean_stack": -1.04}, {"atom": "Ga7", "bonds_angstrom": {"O117": 1.796, "O225": 1.867, "O119": 1.87, "O102": 1.88}, "bond_angles_degrees": [97.9, 103.4, 105.6, 110.0, 111.4, 127.3], "iao_charge": 1.16, "iao_charge_in_the_clean_stack": 1.17}, {"atom": "O84", "bonds_angstrom": {"Fe271": 1.701, "Zn59": 1.917}, "bond_angles_degrees": [130.5], "iao_charge": -0.96, "iao_charge_in_the_clean_stack": -0.92}, {"atom": "Ga10", "bonds_angstrom": {"O132": 1.863, "O104": 1.943, "O74": 1.953, "O129": 1.996, "O263": 2.028}, "iao_charge": 1.04, "iao_charge_in_the_clean_stack": 1.02}], "new_bonds_angstrom": {"Ga3–O103": 1.89, "Ga7–O117": 1.8, "Ga10–O74": 1.95, "Ga11–O264": 2.05, "Ga12–O81": 1.89, "Ga24–O110": 2.1, "Ga29–O104": 2.07, "Ga29–O261": 2.03, "In31–O75": 2.4, "Zn44–O138": 2.02, "Zn53–O117": 2.04, "Zn59–O266": 2.08, "O84–Fe271": 1.7, "O97–Al187": 1.99, "O138–Al180": 1.99, "O138–Fe271": 1.74, "Al150–O236": 1.89, "Al168–O250": 2.05, "Al178–O199": 1.95, "Al192–O230": 2.28, "O260–Fe271": 1.88, "O264–Fe271": 1.8}, "broken_bonds_angstrom": {"Ga3–O138": 3.32, "Ga6–O258": 3.14, "Ga7–O84": 3.43, "Ga10–O81": 3.07, "Ga24–O132": 3.01, "Ga25–O117": 3.55, "In31–O117": 3.8, "In33–O224": 3.2, "In38–O266": 2.81, "Zn44–O253": 2.77, "Zn46–O77": 2.48, "Zn59–O138": 3.37, "O106–Al179": 2.69, "Al146–O213": 3.0, "Al150–O199": 2.95, "Al153–O226": 2.95, "Al172–O240": 2.54, "Al180–O230": 3.04, "Al180–O260": 2.8, "Al187–O249": 2.38}, "largest_move_of_a_host_atom_angstrom": {"within 5 Å": 2.29, "beyond": 1.45}, "hirshfeld_spins": {"Fe271": 3.4}, "hyperfine_couplings_MHz": [{"atom": "O260", "isotope": "O-17", "isotropic": -23.2, "principal_values": [-30.9, -19.7, -19.0]}, {"atom": "O84", "isotope": "O-17", "isotropic": -12.1, "principal_values": [-27.7, -17.5, 8.7]}, {"atom": "Fe271", "isotope": "Fe-57", "isotropic": -18.2, "principal_values": [-23.6, -19.6, -11.3]}, {"atom": "O264", "isotope": "O-17", "isotropic": -12.6, "principal_values": [-18.6, -14.2, -5.0]}], "localised_orbitals": [{"eV": 0.29, "spin": "up", "filling": 1.0, "share_on_the_near_atoms": 0.85, "largest_shares": {"Fe271": 0.22, "O260": 0.19, "O84": 0.19, "O138": 0.15}}, {"eV": 2.89, "spin": "up", "filling": 0.0, "share_on_the_near_atoms": 0.93, "largest_shares": {"Fe271": 0.39, "O84": 0.23, "O138": 0.18, "O264": 0.08}}, {"eV": 4.41, "spin": "down", "filling": 0.0, "share_on_the_near_atoms": 0.93, "largest_shares": {"Fe271": 0.76}}, {"eV": 4.52, "spin": "down", "filling": 0.0, "share_on_the_near_atoms": 0.84, "largest_shares": {"Fe271": 0.64}}], "included_correction_for_periodic_images_eV": 0.03, "near_atoms_angstrom": {"Fe271": [-0.31, 0.74, 0.26], "O84": [0.7, -0.24, -0.68], "O260": [-0.58, -0.22, 1.85], "O138": [-1.86, 0.49, -0.5], "Zn59": [0.3, -1.77, -1.77], "O264": [-0.28, 2.43, 0.89], "O62": [0.72, -2.47, 1.42], "Al192": [-0.96, -1.96, 2.27], "Al180": [-3.07, -0.62, 0.63], "O115": [1.9, 0.17, 2.69], "Al157": [0.24, 0.27, 3.37], "Al182": [2.11, -1.57, 2.16], "O225": [2.99, 2.01, 0.64], "Zn44": [-2.72, 2.25, -1.01], "O266": [-1.51, -2.23, -2.66], "O102": [2.52, 1.34, -2.61], "O262": [-1.01, 1.64, 3.41], "Ga7": [3.58, 1.58, -1.08], "Al178": [-0.43, 3.12, 2.65], "O268": [-3.93, -0.84, -0.93], "Ga3": [-3.22, -2.13, -2.01], "O104": [-0.95, 1.66, -4.03], "O74": [-3.6, 1.49, -2.65], "O119": [4.72, 0.1, -1.01], "O246": [-3.5, -3.82, -1.37], "Ga6": [-1.2, -3.54, -3.98], "Ga10": [-2.84, 1.59, -4.45], "O117": [4.45, 3.05, -1.6], "O132": [-2.82, -0.21, -4.91], "O75": [0.43, -4.36, -3.87], "O103": [-4.67, -1.71, -3.15], "O224": [-0.82, -2.44, -5.39], "O85": [-2.51, -4.89, -3.91], "Zn41": [-4.23, -1.59, -5.12], "O129": [-3.79, 3.34, -4.68], "O263": [-2.25, 2.02, -6.34], "O258": [-3.52, -3.07, -6.04], "Zn50": [-1.93, -2.57, -6.95], "In23": [-4.48, -4.41, -7.18]}}, "higher_forms_without_the_electronic_search": {"r²SCAN": [{"eV_higher": 0.19, "net_spin_moment_mu_B": 4, "new_bonds_angstrom": {"Ga3–O103": 1.89, "Ga7–O117": 1.89, "Ga10–O74": 1.96, "Ga11–O264": 2.04, "Ga12–O81": 1.92, "Ga24–O110": 2.07, "Ga29–O104": 2.07, "Ga29–O261": 2.04, "In31–O75": 2.34, "Zn53–O117": 2.04, "Zn59–O266": 2.11, "O84–Fe271": 1.76, "O97–Al187": 2.16, "O138–Fe271": 1.71, "Al150–O236": 1.9, "Al168–O250": 2.06, "Al178–O199": 1.99, "Al192–O230": 2.23, "O260–Fe271": 1.9, "O264–Fe271": 1.84}, "broken_bonds_angstrom": {"Ga3–O138": 3.3, "Ga6–O258": 2.93, "Ga10–O81": 2.97, "Ga24–O132": 3.04, "Ga25–O117": 3.55, "In31–O117": 3.84, "In33–O224": 3.1, "In38–O266": 2.68, "Zn59–O84": 3.04, "O106–Al179": 2.77, "Al146–O213": 2.97, "Al150–O199": 2.92, "Al153–O226": 2.86, "Al172–O240": 2.54, "Al180–O230": 2.88, "Al180–O260": 2.93}}, {"eV_higher": 0.44, "net_spin_moment_mu_B": 4, "new_bonds_angstrom": {"Ga3–O103": 1.89, "Ga7–O117": 1.91, "Ga10–O74": 1.95, "Ga11–O264": 1.99, "Ga12–O81": 1.91, "Ga24–O110": 2.06, "Ga29–O104": 2.08, "Ga29–O261": 2.03, "Zn44–O138": 2.04, "Zn53–O117": 2.11, "Zn59–O75": 2.22, "Zn59–O266": 1.98, "O84–Fe271": 1.75, "O97–Al187": 2.0, "O138–Al180": 1.99, "O138–Fe271": 1.76, "Al150–O236": 1.91, "Al168–O250": 2.15, "Al178–O199": 1.96, "O260–Fe271": 1.88, "O264–Fe271": 1.8}, "broken_bonds_angstrom": {"Ga3–O138": 3.57, "Ga10–O81": 2.95, "Ga24–O132": 3.03, "Ga25–O117": 3.46, "In31–O117": 3.17, "In33–O224": 2.76, "In38–O266": 2.65, "Zn44–O253": 2.86, "Zn59–O84": 4.21, "Zn59–O138": 4.35, "O106–Al179": 2.73, "Al146–O213": 2.93, "Al150–O199": 2.88, "Al153–O226": 2.99, "Al172–O240": 2.57, "Al180–O230": 3.09, "Al180–O260": 2.83, "Al187–O249": 2.34}}, {"eV_higher": 0.49, "net_spin_moment_mu_B": 4, "new_bonds_angstrom": {"Ga3–O103": 2.25, "O84–Fe271": 1.82, "O138–Fe271": 1.79, "O260–Fe271": 1.87, "O264–Fe271": 1.76}}, {"eV_higher": 0.59, "net_spin_moment_mu_B": 2, "new_bonds_angstrom": {"Ga3–O103": 1.9, "Ga7–O117": 1.8, "Ga10–O74": 1.95, "Ga11–O264": 2.06, "Ga12–O81": 1.89, "Ga24–O110": 2.09, "Ga29–O104": 2.08, "Ga29–O261": 2.03, "In31–O75": 2.39, "Ga39–O72": 2.25, "Zn44–O138": 2.0, "Zn53–O117": 2.04, "Zn59–O266": 2.07, "O84–Fe271": 1.69, "O97–Al187": 2.02, "O138–Al180": 1.93, "O138–Fe271": 1.76, "Al150–O236": 1.9, "Al168–O250": 2.09, "Al178–O199": 1.96, "Al192–O230": 2.26, "O260–Fe271": 1.81, "O264–Fe271": 1.8}, "broken_bonds_angstrom": {"Ga3–O138": 3.33, "Ga6–O258": 3.09, "Ga7–O84": 3.42, "Ga10–O81": 3.05, "Ga24–O132": 2.95, "Ga25–O117": 3.55, "In31–O117": 3.77, "In33–O224": 3.14, "In38–O266": 2.79, "Zn44–O253": 2.81, "Zn59–O138": 3.37, "O106–Al179": 2.73, "Al146–O213": 3.01, "Al150–O199": 2.93, "Al153–O226": 2.96, "Al172–O240": 2.54, "Al180–O230": 3.04, "Al180–O260": 2.79, "Al187–O249": 2.31}}, {"eV_higher": 1.4, "net_spin_moment_mu_B": 2, "new_bonds_angstrom": {"Ga3–O103": 2.24, "O84–Fe271": 1.81, "O138–Fe271": 1.79, "O260–Fe271": 1.85, "O264–Fe271": 1.75}}, {"eV_higher": 1.7, "net_spin_moment_mu_B": 0, "new_bonds_angstrom": {"Ga3–O103": 1.89, "Ga7–O117": 1.89, "Ga10–O74": 1.95, "Ga11–O264": 2.02, "Ga12–O81": 1.91, "Ga24–O110": 2.06, "Ga29–O104": 2.08, "Ga29–O261": 2.03, "Zn44–O138": 2.02, "Zn53–O117": 2.11, "Zn59–O75": 2.23, "Zn59–O266": 1.98, "O84–Fe271": 1.67, "O97–Al187": 2.0, "O138–Al180": 1.94, "O138–Fe271": 1.76, "Al150–O236": 1.91, "Al168–O250": 2.13, "Al178–O199": 1.95, "O260–Fe271": 1.82, "O264–Fe271": 1.75}, "broken_bonds_angstrom": {"Ga3–O138": 3.52, "Ga10–O81": 2.96, "Ga24–O132": 3.01, "Ga25–O117": 3.46, "In31–O117": 3.2, "In33–O224": 2.74, "Zn44–O253": 2.96, "Zn59–O84": 4.06, "Zn59–O138": 4.24, "O106–Al179": 2.79, "Al146–O213": 2.92, "Al150–O199": 2.89, "Al153–O226": 2.98, "Al172–O240": 2.55, "Al180–O230": 3.11, "Al180–O260": 2.76, "Al187–O249": 2.36}}, {"eV_higher": 2.43, "net_spin_moment_mu_B": 0, "new_bonds_angstrom": {"Ga3–O103": 2.15, "O84–Fe271": 1.79, "O138–Fe271": 1.76, "O260–Fe271": 1.81, "O264–Fe271": 1.73}}]}}, {"charge": "0", "formation_energy_eV": {"HSE06": 0.63, "HISS": 0.47, "r²SCAN": 1.19}, "in_HSE06": {"net_spin_moment_mu_B": 5, "atoms": [{"atom": "Fe271", "bonds_angstrom": {"O264": 1.837, "O138": 1.901, "O84": 1.92, "O260": 1.979}, "bond_angles_degrees": [90.5, 93.1, 98.0, 110.3, 132.0, 138.5], "iao_charge": 1.79}], "new_bonds_angstrom": {"O84–Fe271": 1.92, "O138–Fe271": 1.9, "O260–Fe271": 1.98, "O264–Fe271": 1.84}, "largest_move_of_a_host_atom_angstrom": {"within 5 Å": 0.07, "beyond": 0.02}, "hirshfeld_spins": {"Fe271": 4.18}, "hyperfine_couplings_MHz": [{"atom": "Fe271", "isotope": "Fe-57", "isotropic": -17.7, "principal_values": [-18.2, -17.5, -17.3]}, {"atom": "O260", "isotope": "O-17", "isotropic": -11.6, "principal_values": [-17.4, -8.9, -8.6]}, {"atom": "O84", "isotope": "O-17", "isotropic": -13.0, "principal_values": [-17.1, -12.9, -8.9]}, {"atom": "O138", "isotope": "O-17", "isotropic": -13.9, "principal_values": [-17.0, -14.6, -10.3]}], "localised_orbitals": [{"eV": 0.3, "spin": "up", "filling": 1.0, "share_on_the_near_atoms": 0.79, "largest_shares": {"Fe271": 0.2, "O264": 0.19, "O138": 0.14, "O84": 0.12}}, {"eV": 4.18, "spin": "down", "filling": 0.0, "share_on_the_near_atoms": 0.96, "largest_shares": {"Fe271": 0.81}}, {"eV": 4.46, "spin": "down", "filling": 0.0, "share_on_the_near_atoms": 0.77, "largest_shares": {"Fe271": 0.64}}, {"eV": 4.69, "spin": "down", "filling": 0.0, "share_on_the_near_atoms": 0.93, "largest_shares": {"Fe271": 0.76}}], "included_correction_for_periodic_images_eV": 0.0, "near_atoms_angstrom": {"Fe271": [0.0, 0.0, 0.0], "O264": [-0.2, 1.81, 0.27], "O138": [-0.71, -1.36, -1.13], "O84": [1.78, -0.39, -0.62], "O260": [-1.02, -0.63, 1.57], "Zn59": [1.06, -1.92, -1.81], "O115": [1.5, -0.01, 2.52], "O62": [0.72, -2.62, 1.25], "Al178": [-0.29, 2.62, 1.8], "Al157": [-0.17, -0.02, 3.19], "Ga7": [3.11, 0.88, -0.71], "Al192": [-0.9, -2.44, 2.09], "Al180": [-3.02, -0.74, 1.27], "O268": [-3.28, -0.78, -0.58], "Al182": [2.0, -1.74, 2.19], "Ga3": [-2.34, -1.89, -1.79], "O262": [-1.02, 1.57, 2.99]}}, "change of HSE06's formation energy in a cell of twice the area, eV": 0.0, "higher_forms_without_the_electronic_search": {"r²SCAN": [{"eV_higher": 0.23, "net_spin_moment_mu_B": 5, "new_bonds_angstrom": {"Ga3–O103": 1.89, "Ga7–O117": 1.92, "Ga10–O74": 1.96, "Ga11–O264": 1.97, "Ga12–O81": 1.91, "Ga24–O110": 2.02, "Ga29–O104": 2.08, "Ga29–O261": 2.02, "In31–O75": 2.32, "Zn44–O138": 2.0, "Zn53–O117": 2.06, "O84–Fe271": 1.94, "O97–Al187": 2.24, "O138–Al180": 1.88, "O138–Fe271": 1.86, "Al150–O236": 1.91, "Al168–O250": 2.12, "Al169–O268": 2.18, "Al178–O199": 1.99, "Al192–O230": 2.21, "O260–Fe271": 1.89, "O264–Fe271": 1.85}, "broken_bonds_angstrom": {"Ga3–O138": 3.35, "Ga6–O258": 2.98, "Ga10–O81": 3.02, "In21–O261": 2.52, "Ga24–O132": 2.84, "Ga25–O117": 3.5, "In31–O117": 3.89, "In33–O224": 3.2, "Zn44–O253": 2.95, "Zn59–O138": 3.61, "O106–Al179": 2.69, "Al146–O213": 3.02, "Al150–O199": 2.91, "Al153–O226": 2.99, "Al172–O240": 2.62, "Al180–O230": 3.12, "Al180–O260": 2.82}}, {"eV_higher": 0.69, "net_spin_moment_mu_B": 3, "new_bonds_angstrom": {"O84–Fe271": 1.9, "O138–Fe271": 1.87, "O260–Fe271": 1.93, "O264–Fe271": 1.78}}, {"eV_higher": 1.4, "net_spin_moment_mu_B": 1, "new_bonds_angstrom": {"O84–Fe271": 1.88, "O138–Fe271": 1.91, "O260–Fe271": 1.93, "O264–Fe271": 1.79}}]}}, {"charge": "−1", "formation_energy_eV": {"HSE06": 3.91, "HISS": 3.98, "r²SCAN": 3.78}, "in_HSE06": {"net_spin_moment_mu_B": 4, "atoms": [{"atom": "Fe271", "bonds_angstrom": {"O264": 1.991, "O138": 2.032, "O84": 2.044, "O260": 2.117}, "bond_angles_degrees": [84.7, 85.3, 100.6, 112.0, 124.5, 153.0], "iao_charge": 1.37}, {"atom": "O82", "bonds_angstrom": {"Al172": 1.881, "Al153": 1.928, "Al176": 2.117, "Al171": 2.13}, "bond_angles_degrees": [87.9, 90.4, 93.1, 96.0, 97.0, 173.3], "iao_charge": -0.87, "iao_charge_in_the_clean_stack": -0.87}, {"atom": "Al149", "bonds_angstrom": {"O105": 1.739, "O134": 1.757, "O204": 1.76, "O130": 1.79}, "bond_angles_degrees": [92.5, 93.2, 115.0, 116.0, 117.0, 118.1], "iao_charge": 1.3, "iao_charge_in_the_clean_stack": 1.29}], "new_bonds_angstrom": {"Ga11–O264": 2.26, "O82–Al176": 2.12, "O84–Fe271": 2.04, "O138–Fe271": 2.03, "O260–Fe271": 2.12, "O264–Fe271": 1.99}, "broken_bonds_angstrom": {"O82–Al149": 2.59}, "largest_move_of_a_host_atom_angstrom": {"within 5 Å": 0.37, "beyond": 0.24}, "hirshfeld_spins": {"Fe271": 3.67}, "hyperfine_couplings_MHz": [{"atom": "Fe271", "isotope": "Fe-57", "isotropic": -27.6, "principal_values": [-38.1, -24.6, -20.2]}, {"atom": "O84", "isotope": "O-17", "isotropic": -10.9, "principal_values": [-13.9, -10.0, -8.9]}, {"atom": "O260", "isotope": "O-17", "isotropic": -9.7, "principal_values": [-13.6, -8.0, -7.6]}, {"atom": "O138", "isotope": "O-17", "isotropic": -10.2, "principal_values": [-12.4, -9.5, -8.7]}], "localised_orbitals": [{"eV": 0.5, "spin": "up", "filling": 1.0, "share_on_the_near_atoms": 0.88, "largest_shares": {"Fe271": 0.34, "O84": 0.28, "O264": 0.16, "O260": 0.06}}, {"eV": 0.6, "spin": "up", "filling": 1.0, "share_on_the_near_atoms": 0.9, "largest_shares": {"Fe271": 0.35, "O138": 0.31, "O84": 0.08, "O264": 0.07}}, {"eV": 1.21, "spin": "up", "filling": 1.0, "share_on_the_near_atoms": 0.9, "largest_shares": {"Fe271": 0.38, "O138": 0.15, "O264": 0.13, "O84": 0.12}}, {"eV": 2.52, "spin": "down", "filling": 1.0, "share_on_the_near_atoms": 0.98, "largest_shares": {"Fe271": 0.87}}], "included_correction_for_periodic_images_eV": 0.07, "near_atoms_angstrom": {"Fe271": [-0.08, 0.21, -0.12], "O138": [-0.69, -1.48, -1.07], "O84": [1.79, -0.34, -0.75], "O260": [-1.06, -0.59, 1.57], "O264": [-0.19, 2.16, 0.28], "Zn59": [1.07, -1.93, -1.73], "O115": [1.53, 0.0, 2.55], "O62": [0.72, -2.67, 1.26], "Al157": [-0.17, -0.01, 3.16], "Al192": [-0.89, -2.39, 2.06], "Al178": [-0.26, 2.68, 1.92], "Al180": [-2.99, -0.74, 1.21], "Ga7": [3.13, 0.87, -0.76], "Al182": [1.99, -1.73, 2.16], "O268": [-3.26, -0.78, -0.62], "Ga3": [-2.28, -1.93, -1.77], "O262": [-1.03, 1.58, 3.01], "O134": [2.77, -4.21, 1.05], "O105": [4.84, -2.59, -0.28], "Al153": [-4.18, -3.1, 2.32], "Al149": [4.27, -4.17, 0.13], "Al171": [3.11, -4.65, 2.84], "O130": [4.19, -4.68, -1.58], "O82": [5.1, -3.94, 2.58], "O204": [-5.49, -5.36, 0.53], "Al172": [-5.3, 5.3, 2.3], "Al176": [5.47, -3.87, 4.66]}}, "change of HSE06's formation energy in a cell of twice the area, eV": 0.02, "higher_forms_without_the_electronic_search": {"r²SCAN": [{"eV_higher": 0.23, "net_spin_moment_mu_B": 4, "new_bonds_angstrom": {"Ga3–O103": 2.11, "Ga11–O264": 2.22, "Zn47–O138": 2.03, "O82–Al176": 2.1, "O84–Fe271": 1.92, "O260–Fe271": 2.01, "O264–Fe271": 1.9}, "broken_bonds_angstrom": {"Zn47–O240": 3.08, "O82–Al149": 2.57}}, {"eV_higher": 2.64, "net_spin_moment_mu_B": 0, "new_bonds_angstrom": {"O82–Al176": 2.14, "O84–Fe271": 1.89, "O138–Fe271": 1.96, "O260–Fe271": 1.92, "O264–Fe271": 1.84}, "broken_bonds_angstrom": {"O82–Al149": 2.59}}, {"eV_higher": 2.69, "net_spin_moment_mu_B": 0, "new_bonds_angstrom": {"O82–Al176": 2.14, "O84–Fe271": 1.9, "O138–Fe271": 1.88, "O260–Fe271": 1.93, "O264–Fe271": 1.83}, "broken_bonds_angstrom": {"O82–Al149": 2.57}}, {"eV_higher": 2.76, "net_spin_moment_mu_B": 0, "new_bonds_angstrom": {"Ga11–O264": 1.9, "O62–Fe271": 2.01, "O82–Al176": 2.12, "O84–Fe271": 1.96, "O115–Fe271": 2.19, "O134–Al182": 2.1, "O138–Fe271": 1.93, "O260–Fe271": 1.94}, "broken_bonds_angstrom": {"O82–Al149": 2.55}}, {"eV_higher": 3.35, "net_spin_moment_mu_B": 0, "new_bonds_angstrom": {"O84–Fe271": 1.9, "O138–Fe271": 1.85, "O264–Fe271": 1.74}}]}}], "charges_tried_and_not_held": {"HSE06": {"+4": "the charge or a change of bonds went elsewhere in the stack", "−2": "an electron lay in the stack's own empty states, wholly or in part"}, "r²SCAN": {"+4": "the charge or a change of bonds went elsewhere in the stack", "−2": "an electron lay in the stack's own empty states, wholly or in part", "−3": "an electron lay in the stack's own empty states, wholly or in part"}}, "agreement_of_the_functionals": {"formation_energies_of_one_sign": "5 of 5"}, "run_times": ["r²SCAN relaxation in our DFT code, 37 runs (270 atoms): 85 to 2,493 s each on 16 vCPUs (AMD EPYC, AMD EPYC 9755, Intel Xeon, Intel Xeon 6975P-C).", "search of the defect's forms with the learned potential PET-MAD, 2 runs (270 atoms): 276 to 364 s each on 16 vCPUs (AMD EPYC).", "r²SCAN single point with a search for lower states in our DFT code (270 atoms): 137 s on 16 vCPUs (AMD EPYC).", "r²SCAN rough single points on the proposed forms in our DFT code, 3 runs (270 atoms): 233 to 883 s each on 16 vCPUs (Intel Xeon).", "relaxations with a learned potential, and not DFT, 10 runs (270 atoms): 8 to 16 s each on one shared H100.", "r²SCAN single point with a search for lower states in our DFT code, 5 runs (270 atoms): 19 to 31 s each on one H100.", "r²SCAN relaxation in our DFT code, 17 runs (270 atoms): 14 to 45 s each on one H100.", "HSE06 relaxation in our DFT code, 2 runs (270 to 540 atoms): 25 to 29 s each on one H200.", "HSE06 single point with a search for lower states in our DFT code (270 atoms): 588 s on 32 vCPUs (AMD EPYC).", "HSE06 relaxation in our DFT code, 13 runs (270 to 540 atoms): 30 to 141 s each on one H100.", "HSE06 single point with a search for lower states in our DFT code, 11 runs (270 atoms): 63 to 187 s each on one H100.", "HISS single point with a search for lower states in our DFT code, 5 runs (270 atoms): 82 to 126 s each on one H100.", "HISS single point with a search for lower states in our DFT code (270 atoms): 559 s on 32 vCPUs (AMD EPYC).", "TASK single point with a search for lower states in our DFT code, 5 runs (270 atoms): 19 to 26 s each on one H100.", "TASK single point with a search for lower states in our DFT code (270 atoms): 145 s on 16 vCPUs (AMD EPYC)."]}